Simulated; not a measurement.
{"fragment": "CH2CH", "formula": "C2H3", "face": "Ni(111)", "about": "Part of a network of reactions for the thermal atomic layer deposition of Ni on itself. The slab was cut from the crystal at rev-vdW-DF2's lattice (a = 3.497 Å), and is 6.1 Å thick, with its lowest 50% of atoms held. It's a magnet in rev-vdW-DF2, with up to 0.7 μB on an atom, and the learned potentials that proposed its structures take no spin. In rev-vdW-DF2's tests of this slab with Cl, CO and an adatom, a finer k-mesh than the energies' moved an energy of adsorption by up to 0.01 eV (0.8%), a wider cell (where the site was the same) by 0.007 eV (0.4%), and more held layers by 0.01 eV (0.6%), where the percentages are of those energies' mean size. r²SCAN+rVV10 makes the clean slab a stronger magnet than rev-vdW-DF2 does (0.81 μB an atom against 0.65), and can stand apart on it: counted from CH₄ and H₂, it puts a C atom 0.48 eV higher, against at most 0.13 on the pure metals without spin.", "method": "Plane-wave PAW DFT. rev-vdW-DF2 made the structures and vibrations, from starts that learned potentials proposed, and r²SCAN+rVV10, optB88-vdW and RPBE are single points on those structures. optB88-vdW is close kin to rev-vdW-DF2, so their agreement shows little, and RPBE has no dispersion, so it binds large fragments too weakly. A star marks what is adsorbed. Each fragment is alone in its cell on a clean face, where a film that grows is crowded and rough. Energies are electronic, with no zero-point energy unless they say so. The slab is Ni64, with its lowest 32 atoms held, in a cell of 0.85 nm² by 22.5 Å, with a dipole correction. Its k-mesh is 2×2 shifted for structures and 3×3 shifted for energies, which are extrapolated from a Gaussian smearing of 0.2 eV. Each energy had a search for lower electronic states. rev-vdW-DF2's also tested for a magnet, and the other methods have spin only where it found one. Free molecules and solids were relaxed in rev-vdW-DF2 too, in cells and meshes of their own, and each method has one cutoff for them and the slab. Atoms count as bonded within 1.22 times the sum of their covalent radii plus 0.1 Å, and hollows of different stacking aren't told apart. Wavenumbers are with the slab held still, so by the reduced mass the stretch of a bond to one of its atoms is too low, by up to about half where that atom is much the lighter.", "search": "The learned potential PET-MAD relaxed 40 starts, which were made by docking it at random sites. It then tried 16 changes to the lowest. Another learned potential relaxed 96 more starts. DFT relaxed 4 of the proposed structures.", "known_errors": ["Against 9 binding energies of H, O and small molecules on Ru, Rh and Ir, derived from measurements, the mean absolute error was 0.33 eV (29% of the mean size) in rev-vdW-DF2, 0.49 (43%) in r²SCAN+rVV10, 0.33 (29%) in optB88-vdW and 0.29 (25%) in RPBE. In rev-vdW-DF2, all of them were too strong. RPBE's error is mostly that of NH₃ and two alkanes, which it binds too weakly or not at all. In rev-vdW-DF2, 7 differences between them of over 0.2 eV (0.61 on average) were 25% off, and 100% had the right sign. So rev-vdW-DF2 missed our pass mark (0.2 eV and 25%, with differences under 50% off and 85% right in sign). Trends between faces are barely tested. No measured case had a halogen, a precursor or a large ligand, or was on Mo or a compound.", "A random 75 early fragments were searched again, about three times as hard and from another seed. In rev-vdW-DF2 that found a state over 0.1 eV lower (3% of a mean formation energy) in 6 of them, by at most 0.8 eV. The larger ones among them had had about 50 to 65 starts on PET-MAD, where later ones have 112."], "formation_energy_eV": {"reaction": "2 CH4(g) → CH2CH* + 2.5 H2(g)", "rev-vdW-DF2": 1.82, "r²SCAN+rVV10": 1.97, "optB88-vdW": 1.88, "RPBE": 2.69, "range": "0.87 eV, 42% of their mean size (0.15 eV without RPBE)", "signs": "agree"}, "in_rev-vdW-DF2": {"bonded": "C to 3 Ni; H to 1 Ni; C to 1 Ni", "bonds_to_the_slab_Å": {"C1–Ni(s)": [1.89, 1.99, 2.0], "H2–Ni(s)": [1.77], "C3–Ni(s)": [2.06]}, "own_bonds_Å": {"C1–H2": 1.16, "C1–C3": 1.42, "C3–H4": 1.09, "C3–H5": 1.1}, "bader_charge_e": -0.38, "bader_charges_e": {"C1": -0.39, "H2": 0.02, "C3": -0.11, "H4": 0.05, "H5": 0.05}, "work_function_eV": {"clean": 5.33, "with_it": 4.88}, "d_band_centre_of_the_bonded_atoms_when_clean_eV": -1.46, "moment_of_the_cell_μB": {"clean": 41.45, "with_it": 40.37}, "largest_move_of_a_slab_atom_Å": 0.13, "wavenumbers_cm-1": "135 213 308 343 462 600 715 881 946 1206 1218 1423 2365 2987 3063", "poses_and_their_eV_above_it_on_the_structures_mesh": [["C to 3 Ni; H to 1 Ni; C to 1 Ni", 0.0], ["C to 3 Ni; H to 1 Ni; C to 1 Ni", 0.05], ["C to 3 Ni; C to 2 Ni; H to 1 Ni", 0.06]], "structure_Å": "C1 0.00 0.00 1.38; H2 0.03 -1.09 1.78; C3 -0.89 0.82 2.12; H4 -0.64 1.87 2.33; H5 -1.61 0.37 2.81; Ni(s) -1.37 0.71 0.11; Ni(s) -0.07 -1.49 0.06; Ni(s) 1.20 0.67 0.08"}, "run_times": ["a search for a fragment's poses with the learned potential PET-MAD (69 atoms): 86 s on 16 vCPUs (AMD EPYC).", "relaxations with a learned potential, and not DFT (69 atoms): 10 s on one shared H100.", "rev-vdW-DF2 relaxation of a slab, 5 runs (64 to 69 atoms): 78 to 227 s each on 16 vCPUs (AMD EPYC).", "rev-vdW-DF2 single point on a slab, with a search for lower electronic states, 3 runs (64 to 69 atoms): 140 to 168 s each on 16 vCPUs (AMD EPYC, Intel Xeon).", "r²SCAN+rVV10 single point on a slab, with a search for lower electronic states, 2 runs (64 to 69 atoms): 550 to 645 s each on 16 vCPUs (Intel Xeon).", "optB88-vdW single point on a slab, with a search for lower electronic states, 2 runs (64 to 69 atoms): 158 to 491 s each on 16 vCPUs (AMD EPYC, Intel Xeon).", "RPBE single point on a slab, with a search for lower electronic states, 2 runs (64 to 69 atoms): 112 to 316 s each on 16 vCPUs (AMD EPYC, Intel Xeon).", "rev-vdW-DF2 force constants of an adsorbate by finite differences in the DFT code (69 atoms): 530 s on 16 vCPUs (AMD EPYC)."]}